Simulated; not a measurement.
{"formula": "RaGa2SiS6", "space_group": "P1", "property": "spin–orbit splittings at the band edges", "method": {"name": "r²SCAN with spin–orbit coupling", "program": "dft", "known_error": "In our tests on 11 semiconductors with no atom heavier than tellurium, r²SCAN's split-off energies were typically 5% under the measured ones (in Carrier and Wei, arXiv:cond-mat/0403409), while its gaps are usually too narrow, and its spin splittings have had only one test against measurement (Sakano et al., arXiv:1205.3005)."}, "notes": ["The bands, and so the gap, were made self-consistent with spin–orbit coupling, with no atom moved.", "Coordinates of k are in the reciprocal axes of the conventional cell.", "The remaining notes are on the crystal's structure and ground state.", "Nearly all the compounds of Ra from which the hull is built are copies of like elements' compounds, so a missing competing phase is likelier than usual.", "The gap in r²SCAN is typically 20 to 30% too narrow, by our tests."], "values": {"r²SCAN_gap_without_the_coupling_eV": 3.39, "r²SCAN_gap_with_the_coupling_eV": 3.39, "valence_top_at": "near k = (0.27, 0.29, 0.24)", "conduction_bottom_at": "near k = (0.01, 0.5, −0.5)", "valence_spin_splitting_meV": 9, "conduction_spin_splitting_meV": 0, "conduction_spin_splitting_coefficient_α_eV_Å": "under 0.05"}, "structure": {"cell": {"a": 6.228, "b": 6.292, "c": 6.444, "alpha": 99.58, "beta": 103.38, "gamma": 98.5}, "sites": [["Ra", "1a", 0, 0, 0], ["Ga", "1a", 0.5281, 0.3821, 0.8144], ["Ga", "1a", 0.7871, 0.5234, 0.4082], ["Si", "1a", 0.3712, 0.8065, 0.5467], ["S", "1a", 0.113, 0.5873, 0.2927], ["S", "1a", 0.2489, 0.1081, 0.575], ["S", "1a", 0.4212, 0.7179, 0.856], ["S", "1a", 0.5669, 0.2576, 0.1287], ["S", "1a", 0.6758, 0.8557, 0.4517], ["S", "1a", 0.8633, 0.4341, 0.7385]], "relaxed_in": "r²SCAN", "starting_structure": "a guess, made by putting other elements into another crystal's structure, with its cell estimated from like compounds, by learned potentials and a fit to DFT's volumes"}, "ground_state": {"method": "r²SCAN", "program": "dft", "energy_above_hull_meV_per_atom": 0, "magnetic_order": "none"}, "notes_on_the_results": {"notes": ["Without the coupling, neither edge is a threefold level that lies clear of the other bands, so no split-off energy is given.", "Spins at the valence edge: the band's two branches lie 8.6 meV apart. The edge is a valley away from the k-points at which time reversal makes them meet, so it has no linear coefficient.", "Spins at the conduction edge: the band's two branches lie within 1 meV of each other. Near the zone-boundary point k = (0, 0.5, −0.5) they have no splitting that is linear in k, or one with a coefficient under 0.05 eV Å. The fit gives about 0.042, which is too small to be resolved here."]}, "run_times": {"this_property": ["r²SCAN+SOC single point with band energies (10 atoms, 48 k-points, with a search for the band edges over many further k-points): 5.8 min on 16 vCPUs (Intel Xeon)."]}}